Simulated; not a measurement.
{"formula": "Tl3BiSb2Te6", "space_group": "C2/m", "property": "band gap", "method": {"name": "HSE06, without phonons or spin–orbit coupling, but for the values that name the coupling", "program": "dft", "known_error": "In our tests on 27 semiconductors to which it gave under 1 eV, HSE06 missed the measured gap by 0.2 eV on average."}, "notes": ["The change that spin–orbit coupling makes to the gap is from HSE06 made self-consistent with it.", "The gap with the coupling is the one to compare with measurement.", "In our tests on 16 gaps under 4 eV, HSE06 with the coupling was 0.2 eV narrower than measured on average, and it can be 1 eV narrower in an ionic crystal.", "The remaining notes are on the crystal's structure and ground state.", "The ground state's two gaps alone don't show whether spin–orbit coupling has inverted the bands."], "caution": "Some of these results are doubtful; see the notes after them.", "structure": {"cell": {"a": 7.736, "b": 13.395, "c": 8.231, "beta": 108.23}, "sites": [["Tl", "2a", 0, 0, 0], ["Tl", "4g", 0, 0.3366, 0], ["Bi", "2d", 0, 0.5, 0.5], ["Sb", "4h", 0, 0.1671, 0.5], ["Te", "4i", 0.2342, 0, 0.7206], ["Te", "8j", 0.244, 0.3305, 0.7233]], "relaxed_in": "r²SCAN+rVV10", "starting_structure": "a calculated one from the Alexandria database"}, "values": {"band_gap_eV": 0.4, "gap_type": "direct", "valence_top_at": "Γ", "conduction_bottom_at": "Γ", "least_direct_gap_eV": 0.4, "band_gap_with_spin_orbit_eV": 0.16, "least_direct_gap_with_spin_orbit_eV": 0.16}, "ground_state": {"method": "r²SCAN+rVV10", "program": "dft", "energy_above_hull_meV_per_atom": 1, "band_gap_eV": 0.29, "band_gap_with_spin_orbit_eV": 0.16, "magnetic_order": "none"}, "notes_on_the_results": {"notes": ["In so narrow a gap the coupling may have inverted the bands, which this calculation doesn't check."]}, "run_times": {"this_property": ["HSE06 single point with band energies, 6 runs (12 atoms): from 12 s (12 k-points, bands at 4 k-points) to 54 s (3×3×3 k-mesh, bands at 5 k-points) on 16 vCPUs, summing to 2.9 min.", "HSE06+SOC single point with band energies, 3 runs (12 atoms, 3×3×3 k-mesh): from 2.7 min (bands at 1 k-point) to 4.3 min (bands at 5 k-points) on 32 vCPUs (Intel Xeon), summing to 11 min.", "Together these used 6.6 vCPU-hours."]}}